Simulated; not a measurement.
{"formula": "HfCuSi", "space_group": "Pnma", "property": "optical response and colour of a metal", "method": {"name": "r²SCAN", "program": "dft", "known_error": "In our tests on 21 metals, its reflectance near 633 nm missed the measured one by 4 percentage points in the median, but by 19 to 28 in copper, TiN and AuAl₂, and in an earlier test by 38 in VN."}, "notes": ["The spectrum is that of independent particles, without local fields or spin–orbit coupling. The free electrons' damping isn't calculated, but taken as 0.1 eV. The transitions between bands are smeared by 0.1 eV, and their lifetimes, which would smooth peaks and dips, are left out.", "A reflectance is a flat surface's at normal incidence, and the colour is that of its mirror reflection in daylight. They and ε are means over polarisations. The film is free-standing and has that mean ε, and the sunlight is AM1.5G. The sphere is far smaller than the wavelength, and a value for a range is a mean over photon energy.", "r²SCAN puts the filled d bands of Cu too high, so any transitions from them begin too low, in a true metal by some tenths of an eV.", "The lowest plasmon is taken as the first energy at which ε₁ rises through zero with an ε₂ under 2, or under 5 if that zero is sharp. The strongest peak of energy loss can lie far higher. Over 8 eV ε₁ often grazes zero, so the plasmon can be many eV wide, and another zero could have counted. Its energy hasn't been tested against measurement."], "values": {"unscreened_plasma_energy_of_free_electrons_eV": 3.34, "least_unscreened_plasma_energy_over_polarisations_eV": 2.99, "polarisation_of_plasmon_and_onset": "along a", "lowest_plasmon_eV": 18.65, "interband_onset_eV": null, "reflectance_percent": {"450 nm": 45, "550 nm": 50, "633 nm": 48, "650 nm": 48}, "permittivity_at_633_nm": {"ε1": 7.8, "ε2": 19}, "interband_ε2": {"0.5 eV": 37, "0.75 eV": 32, "1 eV": 29, "1.25 eV": 23, "1.5 eV": 18, "2 eV": 19, "3 eV": 14, "5 eV": 11}, "colour_CIELAB": {"L*": 76, "a*": -2, "b*": 4, "C*": 4}, "sunlight_absorbed_by_an_opaque_piece_percent": 49, "daylight_through_a_10_nm_film_percent": 23, "width_of_hyperbolic_range_eV": 0.0, "absorption_of_a_small_sphere_in_water_um2_per_um3": {"400 to 700 nm": 13, "700 to 1350 nm": 5.8}, "mean_interband_ε2_from_800_to_2500_nm": 27}, "structure": {"cell": {"a": 6.418, "b": 3.881, "c": 7.216}, "sites": [["Hf", "4c", 0.0096, 0.25, 0.1927], ["Cu", "4c", 0.1697, 0.25, 0.5769], ["Si", "4c", 0.2796, 0.25, 0.8987]], "relaxed_in": "r²SCAN", "starting_structure": "a calculated one from the Materials Project"}, "ground_state": {"method": "r²SCAN", "program": "dft", "energy_above_hull_meV_per_atom": 0, "magnetic_order": "none"}, "notes_on_the_results": {"notes": ["The free electrons' plasma energy is 3.34 eV (3.9 along a, 3.0 along b and 3.0 along c). The plasmon is given for light polarised along a, where the crystal conducts best. That polarisation's ε₁ first rises through zero at 0.85 eV, but with an ε₂ of 28 that is too damped to count as a plasmon. The lowest zero that is sharp, or has little loss, is the plasmon at 18.65 eV.", "For light polarised along a, the ε₂ of the transitions between bands is already over 1 at 0.3 eV, the lowest energy that is looked at, so no onset is given. A clear window, in which it stays under 1 just above the plasmon, is looked for only where the plasmon lies under 5 eV.", "At 633 nm, depending on the polarisation, it reflects 50% along a, 44% along b and 50% along c, a contrast of 6 points.", "The absorption of a small sphere of it in water has no strong, clear peak between 0.5 and 5 eV, but rises to 41 μm² per μm³ by 5 eV. The sphere's plasmon needs ε₁ near −3.5 and a small ε₂.", "From 5.16 eV to 5.84 eV, ε₁ is negative for one polarisation and positive for another, and that is the widest of several such stretches. But to count as hyperbolic it has to be larger in size than ε₂ in both, and no such range is 0.05 eV wide. Within that stretch it comes nearest at 5.68 eV, where ε is 0.02 + 9.7i along a, 0.81 + 11i along b and −2.1 + 12i along c."]}, "run_times": {"this_property": ["r²SCAN single point with independent-particle optics (12 atoms, 320 k-points, 75 empty bands): 58 min on 4 vCPUs (AMD EPYC)."]}}